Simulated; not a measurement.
{"formula": "Mn2Se3S", "space_group": "Pm", "property": "Bader charges", "method": {"name": "r²SCAN+rVV10, with Bader's analysis of the density", "program": "our DFT code", "known_error": "In our tests on over 100 crystals, our DFT code's and VASP's mean charges of an element differed by 0.01 e in the median, and by about 0.3 e at most, in perchlorates, where our DFT code's match a calculation with all the electrons."}, "notes": ["A Bader charge is not an oxidation state: in a salt it's usually smaller, and in an alloy it also counts how the atoms share the space.", "Our own script averages the atoms' charges, and gives any maximum of the density on a bond between two like atoms of a non-metal or metalloid to those atoms.", "Electrons between the atoms, as in an electride, count as an atom's unless the density has a maximum there.", "The remaining notes are on the crystal's structure and ground state.", "Without a U, r²SCAN+rVV10 can turn an insulating sulfide or selenide with moments into a metal, as r²SCAN did GaV₄S₈ in our tests, though most such metals had no gap in HSE06 either.", "r²SCAN+rVV10 can give a metal moments that are too large, or that the real one lacks, and can choose the wrong order.", "r²SCAN's large moments on Mn made several metals' volumes over 5% too large in our tests."], "values": {"mean_charges_e": {"Mn": 1.2, "Se": -0.55, "S": -0.76}, "mean_basin_volumes_Å3": {"Mn": 9.9, "Se": 25.9, "S": 23.9}}, "structure": {"cell": {"a": 6.096, "b": 3.516, "c": 5.659, "beta": 89.89}, "sites": [["Mn", "1a", 0, 0, 0], ["Mn", "1b", 0.4875, 0.5, 0.0035], ["Se", "1a", 0.3278, 0, 0.2588], ["Se", "1a", 0.6595, 0, 0.7569], ["Se", "1b", 0.8257, 0.5, 0.2458], ["S", "1b", 0.1624, 0.5, 0.7825]], "relaxed_in": "r²SCAN+rVV10", "starting_structure": "a calculated one from the Open Quantum Materials Database"}, "ground_state": {"method": "r²SCAN+rVV10", "program": "our DFT code", "energy_above_hull_meV_per_atom": 4, "magnetic_order": "ferromagnetic"}, "run_times": {"this_property": ["Our DFT code, r²SCAN+rVV10 single point with Bader charges (6 atoms, 672 k-points, spin-polarised): 61 s on 16 vCPUs (AMD EPYC)."]}}